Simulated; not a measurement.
{"formula": "Sr2Zn5Sn", "space_group": "Cmcm", "property": "relaxed structure and formation energy", "method": {"name": "r²SCAN", "program": "dft", "known_error": "On alloys and other crystals with few anions or none in our tests, it missed measured formation enthalpies by 0.05 eV per atom and volumes by 1.5% on average. Its competing phases and elements may have used any of our builds. Put on one zero, their energies agreed within 0.13 meV per atom in nine of ten, but about one magnetic run in fifty ended in another state."}, "notes": ["A learned potential took the relaxation's first steps, and DFT finished it. No distortion of lower symmetry was looked for, except any that an order of spins or orbitals brings, so the crystal may be unstable against one.", "The values with spin–orbit coupling rest on a further run, with no atom moved. All the others leave it out.", "The hull is built from a list of measured and predicted phases of these elements, in the same method. Most of those were relaxed by a learned potential and then loosely by DFT, which in a few left the potential's cell as it was.", "The states at the Fermi level are averaged over about 0.1 eV.", "A label such as Sr1 counts that element's sites, in the structure's order.", "The formation energy is relative to fcc Sr (ferromagnetic in r²SCAN, unlike the real metal; the moments lower that metal by about 8 meV per Sr atom), hcp Zn and grey Sn.", "Our list of phases has no other structure of this formula, so none was compared.", "r²SCAN puts grey tin, the reference for Sn, about 0.1 eV per atom too far below white tin, the metal (against the real difference in Mehl et al., arXiv:2010.07168). So a metal's formation energy can be about 0.1 eV too high for each Sn atom, as our fit to measured intermetallics also finds, with a wide scatter. That changes its energy above the hull only where elemental Sn is a competing phase."], "structure": {"cell": {"a": 4.622, "b": 16.759, "c": 9.271}, "sites": [["Sr", "4a", 0, 0, 0], ["Sr", "4c", 0, 0.2047, 0.25], ["Zn", "4c", 0, 0.3972, 0.25], ["Zn", "8f", 0, 0.1846, 0.6111], ["Zn", "8f", 0, 0.343, 0.509], ["Sn", "4c", 0, 0.5607, 0.25]], "relaxed_in": "r²SCAN", "before_relaxation": {"source": "a guess, made by putting other elements into a structure that a learned potential had relaxed, and scaling its cell", "space_group": "Cmcm", "cell": {"a": 4.604, "b": 16.988, "c": 9.486}, "sites": [["Sr", "4a", 0, 0, 0], ["Sr", "4c", 0, 0.1997, 0.25], ["Zn", "4c", 0, 0.3904, 0.25], ["Zn", "8f", 0, 0.1885, 0.6107], ["Zn", "8f", 0, 0.3451, 0.5149], ["Sn", "4c", 0, 0.5528, 0.25]]}}, "values": {"formation_energy_eV_per_atom": -0.333, "energy_above_hull_meV_per_atom": 70, "cohesive_energy_eV_per_atom": 2.11, "band_gap_eV": 0.0, "states_at_fermi_level_per_eV_per_atom": 0.61, "unenhanced_sommerfeld_coefficient_mJ_per_K2_per_mol_of_atoms": 1.44, "density_g_per_cm3": 5.74, "volume_Å3_per_atom": 22.44, "magnetic_order": "none", "formation_energy_with_spin_orbit_eV_per_atom": -0.334, "band_gap_with_spin_orbit_eV": 0.0, "states_at_fermi_level_with_spin_orbit_per_eV_per_atom": 0.61, "dimensions_of_bonding": 3, "is_polar": false, "nearest_neighbours_Å": {"Zn–Zn": 2.57, "Zn–Sn": 2.74, "Sr–Zn": 3.23}, "neighbours": {"Sr1": "10 Zn (2 at 3.26, 4 at 3.50 and 4 at 3.70 Å) and 4 Sn at 3.43 Å", "Sr2": "13 Zn at 3.23 to 3.36 Å and 2 Sn at 3.34 Å", "Zn1": "6 Zn (2 at 2.57 and 4 at 2.98 Å), 1 Sn at 2.74 Å and 5 Sr (1 at 3.23 and 4 at 3.70 Å)", "Zn2": "6 Zn at 2.58 to 2.98 Å and 4 Sr (2 at 3.23, 1 at 3.26 and 1 at 3.36 Å)", "Zn3": "4 Zn (1 at 2.57, 2 at 2.61 and 1 at 2.82 Å), 1 Sn at 2.76 Å and 5 Sr (2 at 3.31, 1 at 3.34 and 2 at 3.50 Å)", "Sn": "3 Zn (1 at 2.74 and 2 at 2.76 Å) and 6 Sr (2 at 3.34 and 4 at 3.43 Å)"}, "lowest_mixture_of_other_formulas": [{"formula": "SrZn5", "space_group": "Pnma", "share_of_atoms": 0.625, "formation_energy_eV_per_atom": -0.26, "structure_is_from": "the Materials Project"}, {"formula": "SrZnSn", "space_group": "P6_3/mmc", "share_of_atoms": 0.312, "formation_energy_eV_per_atom": -0.62, "structure_is_from": "the Materials Project"}, {"formula": "Sr2Sn", "space_group": "Pnma", "share_of_atoms": 0.062, "formation_energy_eV_per_atom": -0.753, "structure_is_from": "the Materials Project"}], "energy_above_that_mixture_meV_per_atom": 70}, "notes_on_the_results": {"notes": ["No lower state came from starting with parallel spins. The first, coarse run had moments, which died in the relaxation."]}, "run_times": {"relaxation_and_ground_state": ["The learned potential PET-MAD, first guess at the structure, which DFT may not use (16 atoms): 12 s on 4 vCPUs (Intel Xeon).", "r²SCAN single point, 2 runs (16 atoms): 17 s (120 k-points, light settings) and 31 s (45 k-points, spin-polarised) on 4 vCPUs (AMD EPYC).", "r²SCAN single point, 3 runs (16 atoms): from 12 s to 18 s (both of those: 120 k-points, spin-polarised, light settings) on 16 vCPUs (AMD EPYC), summing to 44 s.", "r²SCAN relaxation (16 atoms, 120 k-points, spin-polarised, 5 steps): 46 s on 16 vCPUs (AMD EPYC).", "r²SCAN single point with band energies (16 atoms, 144 k-points, bands at 142 k-points): 25 s on 16 vCPUs (AMD EPYC).", "r²SCAN single point with density of states (16 atoms, 80 k-points, 640-point k-mesh for the density of states): 21 s on 16 vCPUs (AMD EPYC).", "r²SCAN+SOC single point with density of states (16 atoms, 80 k-points, 640-point k-mesh for the density of states): 61 s on 16 vCPUs (AMD EPYC).", "Together these used 57 vCPU-minutes."]}}